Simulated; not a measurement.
{"formula": "Ti3TaSn2", "space_group": "Cmmm", "property": "electric field gradients and quadrupole couplings", "method": {"name": "r²SCAN", "program": "dft", "known_error": "In our tests on 74 crystals, none a known magnet or with a U, 83 quadrupole couplings lay typically 10% from the measured ones, but small ones can be far off, and in four salts with nearly degenerate d orbitals Fe's Mössbauer splittings were mostly 1.6 to 3 times too large."}, "notes": ["The gradients are for atoms at rest. Vzz is the tensor's principal value of largest size. A coupling is the size of eQVzz/h, for the isotope's tabulated quadrupole moment Q (Stone, IAEA, INDC(NDS)-0833, 2021). A site's number counts its element's sites in the structure's order.", "Spin–orbit coupling is left out, which can move the gradients at and beside Ta and Sn. In our tests it moved some heavy elements' by next to nothing, and Bi's in Bi₂Se₃ by over half.", "The gradients are those of the magnetic state, whose order, uneven filling of the orbitals or slight distortion can give a site a gradient or an asymmetry that the structure's symmetry forbids. Where it makes a site's atoms differ, the largest is given. An NQR line leaves out the hyperfine field of that order, which would split it."], "caution": "Some of these results are doubtful; see the notes after them.", "values": {"sites": {"Ti1": {"Vzz_1e21_V_per_m2": -5.92, "asymmetry": 0.49, "Vzz_axis": "along a", "isotope": "49Ti", "quadrupole_coupling_size_MHz": 35.3, "highest_NQR_line_MHz": 7.39}, "Ti2": {"Vzz_1e21_V_per_m2": -3.61, "asymmetry": 0.56, "Vzz_axis": "along b", "isotope": "49Ti", "quadrupole_coupling_size_MHz": 21.6, "highest_NQR_line_MHz": 4.47}, "Ta": {"Vzz_1e21_V_per_m2": -9.17, "asymmetry": 0.8, "isotope": "181Ta", "quadrupole_coupling_size_MHz": 703, "highest_NQR_line_MHz": 140}, "Sn": {"Vzz_1e21_V_per_m2": 3.49, "asymmetry": 0.79}}}, "structure": {"cell": {"a": 4.396, "b": 13.384, "c": 3.731}, "sites": [["Ti", "2a", 0, 0, 0], ["Ti", "4i", 0, 0.3306, 0], ["Ta", "2c", 0.5, 0, 0.5], ["Sn", "4j", 0, 0.1564, 0.5]], "relaxed_in": "r²SCAN", "starting_structure": "a calculated one from the Alexandria database"}, "ground_state": {"method": "r²SCAN", "program": "dft", "energy_above_hull_meV_per_atom": 22, "magnetic_order": "ferromagnetic", "kind_of_order_is_decided_in_this_method": false}, "notes_on_the_results": {"notes": ["At Ta and Sn, a coarser mesh of k-points may change the gradient by up to a quarter, or by 0.04 × 10²¹ V/m² where it is small.", "Where the asymmetry is near 1, Vzz's sign and axis say little.", "The remaining notes are on the crystal's structure and ground state.", "Another structure of this formula, one built by analogy with a form of Ti₃NbAl₂, in space group P-3m1, lies 13 meV per atom below the crystal.", "The magnetic order is undecided, since the lowest states are too close to rank with confidence. DFT often gives a metal weak moments that the real one lacks, so this one's may not be real."]}, "run_times": {"this_property": ["r²SCAN single point with electric field gradients, 2 runs (6 atoms, spin-polarised): 47 s (1,728 k-points) and 73 s (3,600 k-points) on 16 vCPUs (Intel Xeon)."]}}